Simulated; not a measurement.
{"formula": "ScNiIr2B", "space_group": "P4/mmm", "property": "Bader charges", "method": {"name": "r²SCAN, with Bader's analysis of the density", "program": "our DFT code", "known_error": "In our tests on over 100 crystals, our DFT code's and VASP's mean charges of an element differed by 0.01 e in the median, and by about 0.3 e at most, in perchlorates, where our DFT code's match a calculation with all the electrons."}, "notes": ["A Bader charge is not an oxidation state: in a salt it's usually smaller, and in an alloy it also counts how the atoms share the space.", "Our own script averages the atoms' charges, and gives any maximum of the density on a bond between two like atoms of a non-metal or metalloid to those atoms.", "Electrons between the atoms, as in an electride, count as an atom's unless the density has a maximum there.", "The values leave out spin–orbit coupling."], "structure": {"cell": {"a": 4.111, "c": 3.91}, "sites": [["Sc", "1a", 0, 0, 0], ["Ni", "1c", 0.5, 0.5, 0], ["Ir", "2e", 0, 0.5, 0.5], ["B", "1d", 0.5, 0.5, 0.5]], "relaxed_in": "r²SCAN", "starting_structure": "a calculated one from the Alexandria database"}, "values": {"mean_charges_e": {"Sc": 1.71, "Ni": 0.01, "Ir": -0.83, "B": -0.07}, "mean_basin_volumes_Å3": {"Sc": 9.7, "Ni": 11.9, "Ir": 19.2, "B": 6.0}}, "ground_state": {"method": "r²SCAN", "program": "our DFT code", "energy_above_hull_meV_per_atom": 62, "magnetic_order": "none"}, "run_times": {"this_property": ["Our DFT code, r²SCAN single point with Bader charges (5 atoms, 1,296 k-points): 22 s on 4 vCPUs (AMD EPYC)."]}}